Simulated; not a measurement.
{"formula": "C4H14Cl4N2Sn", "space_group": "P2_1/c", "property": "effective masses", "method": {"name": "r²SCAN+rVV10 without spin–orbit coupling or phonons, as the bare bands' conductivity masses, averaged over each edge's carriers at 300 K", "program": "The DFT code and BoltzTraP2 26.3.1"}, "notes": ["A carrier's mass is the harmonic mean over directions.", "The distance to the next band is the least at one k-point, among the states within 0.1 eV of the edge.", "A density-of-states mass gives the effective density of states at 300 K, and can lie under the conductivity mass where a band isn't parabolic.", "Values are capped at 50 mₑ. A heavier mass is only rough, and the interpolation's noise can make it far too light.", "Coordinates of k are in the reciprocal axes of the conventional cell.", "The remaining notes are on the crystal's structure and ground state.", "In a crystal of molecules, the gap in r²SCAN+rVV10 was typically 35 to 45% narrower than by G₀W₀ in our tests."], "values": {"electron_mass_mₑ": 4.1, "electron_masses_by_direction_mₑ": {"along b": 1.6, "at 3° from [10−1]": 11, "at 26° from the normal to the bc plane": 41}, "electron_density_of_states_mass_mₑ": 9.2, "effective_density_of_conduction_states_at_300_K_per_cm3": 7e+20, "conduction_bottom_at": "near k = (0, 0.42, 0.06)", "distance_to_the_next_conduction_band_eV": 0.0, "hole_mass_mₑ": "over 50", "hole_masses_by_direction_mₑ": {"along b": 31, "at 2° from [10−1]": "over 50", "at 21° from the normal to the bc plane": "over 50"}, "hole_density_of_states_mass_mₑ": 23, "effective_density_of_valence_states_at_300_K_per_cm3": 2.7e+21, "valence_top_at": "zone-boundary point k = (0.5, 0, 0)", "distance_to_the_next_valence_band_eV": 0.0}, "structure": {"cell": {"a": 6.266, "b": 7.982, "c": 11.914, "beta": 110.12}, "sites": [["N", "4e", 0.2966, 0.1728, 0.071], ["H", "4e", 0.1518, 0.0993, 0.598], ["H", "4e", 0.1522, 0.1305, 0.4498], ["H", "4e", 0.3451, 0.1941, 0.2539], ["H", "4e", 0.3928, 0.1354, 0.0212], ["H", "4e", 0.4098, 0.0802, 0.5676], ["H", "4e", 0.4028, 0.7161, 0.283], ["H", "4e", 0.4736, 0.015, 0.2146], ["Sn", "2a", 0, 0, 0], ["C", "4e", 0.2485, 0.1472, 0.5445], ["C", "4e", 0.4376, 0.1478, 0.1979], ["Cl", "4e", 0.0111, 0.0695, 0.8034], ["Cl", "4e", 0.2773, 0.7223, 0.5175]], "relaxed_in": "r²SCAN+rVV10", "starting_structure": "a measured one from the Crystallography Open Database"}, "ground_state": {"method": "r²SCAN+rVV10", "program": "dft", "energy_above_hull_meV_per_atom": 101, "magnetic_order": "none"}, "notes_on_the_results": {"notes": ["Holes, whose edge lies at the zone-boundary point k = (0.5, 0, 0): 30.6 mₑ along b, 97 at 2° from [10−1] and 130 at 21° from the normal to the bc plane, with a harmonic mean of 59. Their density-of-states mass, with all bands and valleys, is 22.7 mₑ. At the edge's own wavevector, the next band lies 0.02 eV lower. Among the states within 0.1 eV of the edge, that vertical distance falls to zero."], "on_the_method": {"known_error": "We have no test on crystals of molecules or on bands as narrow as its electrons' and holes', whose masses depend strongly on the functional, and whose real carriers often hop as small polarons."}}, "run_times": {"this_property": ["r²SCAN+rVV10 single point with band energies, 7 runs (50 atoms, 16 k-points): from 8 s (bands at 1 k-point) to 75 s (bands at 320 k-points) on 16 vCPUs (Intel Xeon), summing to 4.3 min.", "BoltzTraP2, band interpolation and Boltzmann transport (50 atoms, 9 bands, 613 irreducible k-points): 13 s on 4 vCPUs (AMD EPYC).", "Together these used 70 vCPU-minutes."]}}